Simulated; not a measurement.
{"formula": "Cu2OCl2", "space_group": "Fddd", "property": "altermagnetism and spin splitting", "method": {"name": "r²SCAN+U (U = 3 eV on Cu)", "program": "dft", "known_error": "Its classing of a given order agreed with a second analysis for all 137 antiferromagnets in our tests, so it is as sure as the calculated order and structure."}, "notes": ["These values belong to the calculated collinear order, which may well not be the real one, and another order would have others.", "In the calculated order, spins are opposed in half of the Cu–Cu pairs at 3.05 Å and in half at 3.09 Å. The real crystal's pattern can be another.", "The remaining notes are on the crystal's structure and ground state.", "In our tests on five chlorides and bromides, the gap in r²SCAN with a U was up to 1.5 eV too narrow.", "r²SCAN+U can choose the wrong magnetic order, or give one to a crystal that really has none."], "structure": {"origin_choice": 2, "cell": {"a": 7.608, "b": 9.529, "c": 9.73}, "sites": [["Cu", "16c", 0, 0, 0], ["O", "8a", 0.125, 0.125, 0.125], ["Cl", "16g", 0.125, 0.125, 0.4232]], "relaxed_in": "r²SCAN+U (U = 3 eV on Cu)", "starting_structure": "a measured one from the Crystallography Open Database"}, "values": {"is_altermagnet": false, "largest_spin_moment_within_a_sphere_μB": 0.62, "best_other_order_less_best_altermagnet_meV_per_magnetic_atom": -3.1}, "measured": ["Measured: ordered moment 0.66 μB (single crystal, for Cu, single-crystal neutron diffraction).", "Measured: ordered moment 0.64 μB (for Cu, powder neutron diffraction)."], "ground_state": {"method": "r²SCAN+U", "program": "dft", "energy_above_hull_meV_per_atom": 0, "magnetic_order": "antiferromagnetic"}, "notes_on_the_results": {"notes": ["It isn't an altermagnet, since a translation takes one spin's atoms to the other's, which makes the two spins' bands the same at every k-point. Of the orders that were searched, the best altermagnet lies 3.1 meV per Cu higher. That compares the best order of each sort on the structure and k-points of the search's rougher runs, and so leaves out what each gains by relaxing."]}}